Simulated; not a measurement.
{"formula": "NiGaRhO4", "space_group": "P4_122", "property": "relaxed structure and formation energy", "method": {"name": "r²SCAN+U (U = 2.4 eV on Ni)", "program": "dft", "known_error": "On oxides and halides with a U in our tests, it missed measured formation enthalpies by 0.03 eV per atom and volumes by 1% on average. Its competing phases and elements may have used any of our builds. Put on one zero, their energies agreed within 0.13 meV per atom in nine of ten, but about one magnetic run in fifty ended in another state."}, "notes": ["A learned potential took the relaxation's first steps, and DFT finished it. No distortion of lower symmetry was looked for, except any that an order of spins or orbitals brings, so the crystal may be unstable against one.", "The hull is built from a list of measured and predicted phases of these elements, in the same method. Most of those were relaxed by a learned potential and then loosely by DFT, which in a few left the potential's cell as it was.", "The energies of the metals with a U, and of O₂, F₂ and Cl₂, each have a shift that is fitted to measured formation enthalpies.", "A label such as O1 counts that element's sites, in the structure's order.", "The formation energy is relative to Ni's fitted energy, α-Ga, fcc Rh and O₂'s fitted energy.", "Our list of phases has no other structure of this formula, so none was compared.", "Its gap is called direct or indirect in the zone of the magnetic cell, which is twice as large as the crystal's primitive cell and folds its bands.", "In our tests on oxides of divalent Mn or Ni, the gap in r²SCAN with a U was mostly too narrow, by up to 1.8 eV.", "r²SCAN+U can choose the wrong magnetic order, or give one to a crystal that really has none."], "structure": {"cell": {"a": 5.918, "c": 8.356}, "sites": [["Ni", "4a", 0, 0.2412, 0], ["Ga", "4c", 0.2519, 0.2519, 0.375], ["Rh", "4b", 0.5, 0.2446, 0], ["O", "8d", 0.0051, 0.2526, 0.7533], ["O", "8d", 0.2512, 0.4876, 0.9945]], "relaxed_in": "r²SCAN+U (U = 2.4 eV on Ni)", "before_relaxation": {"source": "a calculated one from the Open Quantum Materials Database", "space_group": "P4_122", "cell": {"a": 5.907, "c": 8.334}, "sites": [["Ni", "4a", 0, 0.2397, 0], ["Ga", "4c", 0.2522, 0.2522, 0.375], ["Rh", "4b", 0.5, 0.243, 0], ["O", "8d", 0.0042, 0.2501, 0.7549], ["O", "8d", 0.2486, 0.4849, 0.9956]]}}, "values": {"formation_energy_eV_per_atom": -1.504, "energy_above_hull_meV_per_atom": 0, "band_gap_eV": 1.52, "gap_is_direct": true, "least_direct_gap_eV": 1.52, "density_g_per_cm3": 6.7, "volume_Å3_per_atom": 10.45, "magnetic_order": "antiferromagnetic", "kind_of_order_is_decided_in_this_method": true, "net_moment_μB_per_formula_unit": 0.0, "dimensions_of_bonding": 3, "is_polar": false, "nearest_neighbours_Å": {"Ga–O": 1.86, "Rh–O": 2.04, "Ni–O": 2.05}, "neighbours": {"Ni": "6 O (2 at 2.05, 2 at 2.06 and 2 at 2.08 Å) [NiO₆ octahedron, angles 87 to 94°]", "Ga": "4 O (2 at 1.86 and 2 at 1.89 Å) [GaO₄ tetrahedron]", "Rh": "6 O (2 at 2.04, 2 at 2.05 and 2 at 2.06 Å) [RhO₆ octahedron, angles 86 to 93°]", "O1": "1 Ga at 1.86 Å, 1 Rh at 2.04 Å and 2 Ni at 2.05 and 2.06 Å", "O2": "1 Ga at 1.89 Å, 2 Rh at 2.05 and 2.06 Å and 1 Ni at 2.08 Å"}, "shortest_distances_of_other_pairs_Å": {"Ni–Ni": 2.9, "Ni–Rh": 2.96, "Rh–Rh": 2.99, "Ni–Ga": 3.44, "Ga–Rh": 3.45, "Ga–Ga": 3.6}, "lowest_mixture_of_other_formulas": [{"formula": "NiGa2O4", "space_group": "P4_122", "share_of_atoms": 0.5, "formation_energy_eV_per_atom": -1.951, "structure_is_from": "OQMD"}, {"formula": "Rh2O3", "space_group": "Pbcn", "share_of_atoms": 0.357, "formation_energy_eV_per_atom": -0.983, "structure_is_from": "the Materials Project"}, {"formula": "NiO", "space_group": "Fm-3m", "share_of_atoms": 0.143, "formation_energy_eV_per_atom": -1.234, "structure_is_from": "the Materials Project"}], "energy_above_that_mixture_meV_per_atom": -1}, "notes_on_the_results": {"notes": ["Through its 6 O, Ni shares edges with 2 Ni and 4 Rh, and corners with 6 Ga. Through its 4 O, Ga shares corners with 6 Ni and 6 Rh. Through its 6 O, Rh shares edges with 4 Ni and 2 Rh, and corners with 6 Ga.", "Occupations of the d shells' natural orbitals, out of 1 for each spin, with U = 2.4 eV on Ni: Ni, majority 1.00 × 3, 0.99 × 2 and minority 1.00 × 3, 0.15, 0.14."]}, "run_times": {"relaxation_and_ground_state": ["The learned potential PET-OMat, first guess at the structure, which DFT may not use (28 atoms): 10 s on 4 vCPUs (AMD EPYC).", "r²SCAN+U single point, 5 runs (28 atoms): from 15 s (36 k-points, light settings) to 35 s (36 k-points, spin-polarised) on 4 vCPUs (AMD EPYC), summing to 2.1 min.", "r²SCAN+U single point, 9 runs (spin-polarised): from 11 s (28 atoms, 36 k-points, light settings) to 78 s (56 atoms, 96 k-points) on 16 vCPUs (AMD EPYC), summing to 4.2 min.", "r²SCAN+U relaxation (28 atoms, 36 k-points, spin-polarised, 5 steps): 21 s on 16 vCPUs (AMD EPYC).", "r²SCAN+U single point with band energies, 2 runs (56 atoms, 96 k-points, spin-polarised): 69 s (bands at 5 k-points) and 2.4 min (bands at 52 k-points) on 16 vCPUs (AMD EPYC).", "Together these used 2.3 vCPU-hours."]}}